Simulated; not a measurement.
{"series": "Loss of NMe2 from Si(NMe2)ₙ(OH)₄₋ₙ as a radical, in the gas", "what_changes": "the number of NMe2 ligands, n", "about": "These values are gathered from the members' own records, and the series may have further members that aren't given here. A pair of members is compared in the methods that have both. The methods disagree on it if two put it in opposite orders, each by more than any stated margin, and it's otherwise too close to tell if one is within that margin. Signs are counted likewise. A percentage is null where the mean size is within the margin. Agreement between methods doesn't show that they're right.", "quantities": [{"quantity": "the reaction's enthalpy at 298 K, in kJ/mol", "methods_and_checks": ["Single points, in Gaussian bases, on PBE0-D3(BJ) structures, with shared vibrational and spin–orbit terms. CCSD(T) is in a triple-zeta basis, with MP2's correction to quadruple zeta. A member may never have been made. The check that follows covers only the members that are marked as within it. On 36 measured main-group bond enthalpies (nearly all to H, halogens or alkyls, and none of them to Ga or In), ωB97M-V is off by a mean of 10 kJ/mol (3.1%), and passes the marks that were set beforehand."], "members": [{"member": "Si(NMe2)(OH)3", "ωB97M-V": 431.6, "PBE0-D3(BJ)": 403.4, "r²SCAN-D4": 387.9, "ωB97M(2)": 432.3, "CCSD(T)": 431.5}, {"member": "Si(NMe2)2(OH)2", "ωB97M-V": 425.1, "PBE0-D3(BJ)": 396.1, "r²SCAN-D4": 379.4, "ωB97M(2)": 425.2, "CCSD(T)": 423.5}, {"member": "Si(NMe2)3(OH)", "ωB97M-V": 424.5, "PBE0-D3(BJ)": 393.5, "r²SCAN-D4": 377.0, "ωB97M(2)": 422.8, "CCSD(T)": 420.2}, {"member": "Si(NMe2)4", "ωB97M-V": 422.7, "PBE0-D3(BJ)": 390.5, "r²SCAN-D4": 373.0, "ωB97M(2)": 420.9, "CCSD(T)": 417.8}], "agreement": {"margin": 4.0, "all methods": {"on_each_member's_sign": {"agree": 4, "disagree": 0}, "on_each_pair's_order": {"agree": 3, "disagree": 0, "too_close_to_tell": 3}}, "PBE0-D3(BJ) against ωB97M-V": {"on_each_member's_sign": {"agree": 4, "disagree": 0}, "on_each_pair's_order": {"agree": 3, "disagree": 0, "too_close_to_tell": 3}, "mean_difference": -30.1, "mean_absolute_difference_as_percent_of_the_mean_size": 7.1, "mean_absolute_difference_in_changes_between_members_as_percent_of_their_mean_size": 51.3}, "r²SCAN-D4 against ωB97M-V": {"on_each_member's_sign": {"agree": 4, "disagree": 0}, "on_each_pair's_order": {"agree": 3, "disagree": 0, "too_close_to_tell": 3}, "mean_difference": -46.7, "mean_absolute_difference_as_percent_of_the_mean_size": 11.0, "mean_absolute_difference_in_changes_between_members_as_percent_of_their_mean_size": 72.5}, "ωB97M(2) against ωB97M-V": {"on_each_member's_sign": {"agree": 4, "disagree": 0}, "on_each_pair's_order": {"agree": 3, "disagree": 0, "too_close_to_tell": 3}, "mean_difference": -0.675, "mean_absolute_difference_as_percent_of_the_mean_size": 0.3, "mean_absolute_difference_in_changes_between_members_as_percent_of_their_mean_size": 34.1}, "CCSD(T) against ωB97M-V": {"on_each_member's_sign": {"agree": 4, "disagree": 0}, "on_each_pair's_order": {"agree": 3, "disagree": 0, "too_close_to_tell": 3}, "mean_difference": -2.73, "mean_absolute_difference_as_percent_of_the_mean_size": 0.6, "mean_absolute_difference_in_changes_between_members_as_percent_of_their_mean_size": 62.6}}}, {"quantity": "the length of the bond that breaks, in Å", "methods_and_checks": ["Relaxed in PBE0-D3(BJ), in the DFT code. On 33 measured gas-phase bond lengths, PBE0-D3(BJ) is off by a mean of 0.009 Å (0.5%), and passes the marks that were set beforehand."], "members": [{"member": "Si(NMe2)(OH)3", "PBE0-D3(BJ)": 1.697}, {"member": "Si(NMe2)2(OH)2", "PBE0-D3(BJ)": 1.701}, {"member": "Si(NMe2)3(OH)", "PBE0-D3(BJ)": 1.716}, {"member": "Si(NMe2)4", "PBE0-D3(BJ)": 1.72}]}]}